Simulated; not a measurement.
{"property": "capture of carriers at a defect's level", "host": "rock-salt MgO", "formula": "MgO", "space_group": "Fm-3m", "defect": "Os on a site of Mg", "symbol": "Os_Mg", "level": "(0/-1)", "series": ["Capture at the levels of Os_Mg in rock-salt MgO", "Capture at the (0/-1) level of Os_Mg in rock-salt MgO, alone and with a neighbouring defect", "Capture at the (0/-1) level of defects on a site of Mg in rock-salt MgO", "Capture at the (0/-1) level of Os on a cation's site, in several hosts"], "method": "Every value is calculated by DFT, and not measured, in our plane-wave PAW DFT code. Each is under its method's name: the screened hybrid HSE06; DD-r²SCAN, which is r²SCAN with a share of 1/ε∞ = 0.333 of unscreened exact exchange; the middle-range hybrid HISS; or plain r²SCAN, whose gap is too narrow. The cell has 160 sites, on r²SCAN's lattice, with one mean-value k-point and smooth cutoffs centred on 510 eV (HSE06 and HISS) and 540 eV (DD-r²SCAN and r²SCAN). Each charge's start came from a search of many sites, shapes and spins in r²SCAN and HSE06. HSE06 relaxed those starts. To find two states that a downhill path joins, one charge's structure is then given the other charge and relaxed. Each method relaxed both states at those spins, and followed each along the line through the minima, with closed shells kept unpolarised. Lower electronic states were searched for at both minima's structures, and not at the other points. The points take a looser SCF tolerance than the default, which moved a test's energy by under 0.2 meV. Where the carrier leaves its orbital on the defect, the difference of the two curves is extended as a straight line. Levels have Kumagai and Oba's correction (Phys. Rev. B 89, 195205), and count from that method's own band edges. The ions beyond the cell are added, as a second vibration that a point charge displaces, to the relaxation energies, Huang–Rhys factors, light, barriers and cross-sections. Cross-sections follow Alkauskas, Yan and Van de Walle (Phys. Rev. B 90, 075202), on each method's anharmonic curves. All take HSE06's electron–phonon coupling with the bands within 26 meV of the edge, uncorrected for the cell's charge, and a point charge's Sommerfeld factor at HSE06's harmonic mean mass. That analysis is by our own code. There is no spin–orbit coupling, dispersion term, vibrational entropy or narrowing of the gap by vibrations.", "lab_check": {"result": "This kind missed most of the marks that were set before it was compared with measurements. Only its levels passed. The figures are HSE06's, mostly for Si, Ge and GaN, and no gate oxide or silicon nitride was checked.", "levels": "Passed in HSE06 and DD-r²SCAN, and missed in the other two. 55 of 57 were found, and missed by 0.13 eV on average (10% of the gap), and by up to 0.67. DD-r²SCAN's missed by 0.13, HISS's by 0.18 and r²SCAN's by 0.28. Differences within a host missed by 0.14 eV, which is 90% of their mean size, though those over 0.2 eV had the right sign in 93% of pairs. The only three in oxides (Ga₂O₃ and ZnO) were all about 0.4 eV too shallow (34 to 71% of their depth). HSE06's gaps of GaN and AlN are 8% too narrow, and the other hybrids' 5 to 16% too wide. Oxides' gaps may be further off.", "relaxation_energies": "Missed. 20 were too large by 0.17 eV on average (53% of the measured mean), as an offset and not a factor, and the other hybrids' were larger still. In GaN about 0.07 eV of that comes from how the measured ones are defined. Changes within a host were good to 28%, and those over 0.1 eV had the right sign in 96% of pairs. Ten phonon energies were 37% too low, largely as they leave out the ions beyond the cell.", "light": "Missed. All 16 energies were too low, by 0.45 eV on average (17%; DD-r²SCAN's missed by 12% and HISS's by 11%) and by up to 1.3 in ZnO, though changes over 0.2 eV within a host all had the right sign. Ten widths in GaN were within 11% on average, but their order was unreliable.", "cross_sections": "Missed badly. 30 of 44 got a value. The 16 that release under three times their relaxation energy were off by a median factor of 10, and by up to 10⁵. The other 14 were off by a median factor of about 6,000, and by up to 10¹⁰ or more, nearly all too low, as were all 7 at attractive centres.", "barriers": "Missed. The cross-sections' own had a value for only 11, which missed by 0.02 eV on average, or as much as their size. Of the 16 classical barriers on the curves, 8 were under 0.1 eV, and the rest were 0.12 to 2.3 eV. So a high barrier or a small cross-section here doesn't show that the real capture is slow."}, "known_error": "A random sample, of 69 levels of 25 defects, was repeated in HSE06 in a cell about twice as large, at one k-point. In gaps over 2 eV the levels moved by 0.3% of the gap on average, the relaxation energies by 1.5% of their mean and the barriers by 5% of theirs. In narrower gaps those were 1.3%, 7% and 27%, the last mostly in a few cases. Cross-sections typically moved under twofold, but at worst by over 10⁵ (in Ge). By the later, fuller set of those repeats, about one in nine distances between the minima, and one in seven Huang–Rhys factors, moved by 10% or more. Searching 26 crossings in all coordinates changed their barriers by about 20% of their mean, and lowered 5 by over 0.1 eV. In a small cell, VASP's HSE06 repeated 172 sums of the two relaxation energies to 0.3% of their mean in the wider gaps, and to 0.5% in the narrower. In one more it ended in another electronic state, and was 55% higher. A barrier that rests on an extended curve is rough. Searching 47 defects again, with three times the random moves, found a state that was over 0.1 eV lower at 5 of their 154 stable charges (3%), all in oxides.", "definitions": "Q is the mass-weighted distance along the straight line from the higher charge's minimum (x = 0) to the lower's (x = 1). A charge's relaxation energy is its energy at the other's structure above its own minimum. Its phonon energy is from the cell's curvature along Q about that minimum, and its Huang–Rhys factor counts the phonons in its relaxation. A barrier on the curves is the least classical energy at which the two states meet, with the carrier at its band's edge. Tunnelling or a crossing off the line can make a real activation energy far lower, and a repulsive centre's field adds to it. Marcus's is (released − λ)²/4λ, for the mean relaxation energy λ, where the two are within twofold. A capture is inverted if it releases more than the final charge's relaxation energy. Light's energies are vertical ones, between the level and that band's edge. They're given where they lie in the gap and both charges keep the carrier on the defect, and don't show that it glows. A width is at half height, for a Gaussian. It takes one vibration along the line for all those in the cell, and so is narrower than they would give wherever soft and stiff ones both take part. A cross-section is for direct capture by many phonons alone, into one final structure, and is the coefficient over √(3kT/m), with the density-of-states mass. It leaves out capture through excited or hydrogen-like states, other vibrations, Auger capture and light, so a real one can be far larger. The carrier is taken to be in its band, though many oxides trap holes by themselves. A host's atom between the sites, with an empty site beside it, has sometimes just swung aside by about 1 Å, with its bonds whole. A small v is a vacancy.", "band_gap_eV": {"HSE06": 6.54, "DD-r²SCAN": 8.62, "HISS": 7.81, "r²SCAN": 5.69}, "level_above_valence_band_eV": {"HSE06": 6.48, "DD-r²SCAN": 7.59, "HISS": 7.29, "r²SCAN": 5.65}, "distance_between_the_minima_u½Å": {"HSE06": 2.09, "DD-r²SCAN": 2.1, "HISS": 2.09, "r²SCAN": 2.07}, "longest_move_of_an_atom_Å": {"HSE06": 0.26, "DD-r²SCAN": 0.26, "HISS": 0.26, "r²SCAN": 0.26}, "part_of_each_relaxation_energy_from_ions_beyond_the_cell_eV": 0.42, "states": [{"charge": 0, "net_spin_μB": 0, "structure_in_HSE06": "One Os lies on a 6-fold site of Mg, with 6 O at 2.17 Å.", "relaxation_energy_eV": {"HSE06": 1.86, "DD-r²SCAN": 1.94, "HISS": 1.95, "r²SCAN": 1.82}, "phonon_energy_meV": {"HSE06": 56, "DD-r²SCAN": 57, "HISS": 58, "r²SCAN": 56}, "Huang_Rhys_factor": {"HSE06": 30.0, "DD-r²SCAN": 31.0, "HISS": 31.0, "r²SCAN": 30.0}}, {"charge": -1, "net_spin_μB": 1, "structure_in_HSE06": "One Os lies on a 6-fold site of Mg, with 6 O at 2.19 to 2.43 Å.", "relaxation_is_a_rough_one_from_an_extended_curve_in": "HSE06, DD-r²SCAN, HISS and r²SCAN", "relaxation_energy_eV": {"HSE06": 1.78, "DD-r²SCAN": 1.97, "HISS": 1.95, "r²SCAN": 1.55}, "phonon_energy_meV": {"HSE06": 53, "DD-r²SCAN": 55, "HISS": 55, "r²SCAN": 52}, "Huang_Rhys_factor": {"HSE06": 30.0, "DD-r²SCAN": 33.0, "HISS": 33.0, "r²SCAN": 27.0}}], "electron_capture": {"reaction": "Os_Mg(0) + e⁻ → Os_Mg(-1)", "centre": "neutral", "energy_released_eV": {"HSE06": 0.06, "DD-r²SCAN": 1.03, "HISS": 0.52, "r²SCAN": 0.04}, "barrier_rests_on_an_extended_curve_in": "HSE06 and r²SCAN", "Marcus's_barrier_eV": {"HSE06": 0.43, "DD-r²SCAN": 0.11, "HISS": 0.26, "r²SCAN": 0.4}, "absorbed_light_that_frees_the_carrier_eV": {"HSE06": 1.93, "DD-r²SCAN": 2.97, "HISS": 2.47, "r²SCAN": 1.86}, "direct_multiphonon_cross_section_at_300_K_cm²": {"HSE06": 5.9e-21, "DD-r²SCAN": 1e-15, "HISS": 4e-18, "r²SCAN": 1.6e-20}, "its_range_among_the_hybrids_in_decades": 5.2, "in_HSE06": {"coupling_eV_per_u½Å": 0.12, "coupling_taken_at": "Os_Mg(-1)", "Sommerfeld_factor_at_300_K": 1.0, "coefficient_at_300_K_cm³_per_s": 1.2e-13, "cross_section_cm²": {"150 K": 4.8e-24, "450 K": 2.9e-19}, "its_activation_energy_near_300_K_eV": 0.27}}, "hole_capture": {"reaction": "Os_Mg(-1) + h⁺ → Os_Mg(0)", "centre": "attractive", "energy_released_eV": {"HSE06": 6.48, "DD-r²SCAN": 7.59, "HISS": 7.29, "r²SCAN": 5.65}, "barrier_on_the_curves_eV": {"HSE06": "over 2.5", "DD-r²SCAN": "over 2.5", "HISS": "over 2.5", "r²SCAN": "over 2.5"}, "Marcus's_barrier_eV": {"HSE06": "over 2.5", "DD-r²SCAN": "over 2.5", "HISS": "over 2.5", "r²SCAN": 2.33}, "emitted_light_eV": {"HSE06": 4.61, "DD-r²SCAN": 5.65, "HISS": 5.34, "r²SCAN": 3.83}, "its_width_at_0_K_eV": {"HSE06": 0.77, "DD-r²SCAN": 0.78, "HISS": 0.79, "r²SCAN": 0.76}, "doubts_on_the_cross_section": "In HSE06 the capture releases over three times its relaxation energy, where one vibration gives far too little, and other routes usually take over. The coupling along the line is very weak, as it is where symmetry forbids it, so other vibrations, or a band just past the edge, may carry the capture. An attractive centre often captures much faster through its hydrogen-like states.", "direct_multiphonon_cross_section_at_300_K_cm²": {"HSE06": "under 1e-24", "DD-r²SCAN": "under 1e-24", "HISS": "under 1e-24", "r²SCAN": "under 1e-24"}, "in_HSE06": {"coupling_eV_per_u½Å": 0.0006, "coupling_taken_at": "Os_Mg(-1)", "Sommerfeld_factor_at_300_K": 15.0}}, "agreement_between_methods": {"the_level_lies": {"in the gap's upper half": "HSE06, DD-r²SCAN, HISS and r²SCAN"}, "the_lower_barrier_on_the_curves_is": {"the electron's": "HSE06, DD-r²SCAN, HISS and r²SCAN"}, "the_electron's_capture_is": {"not inverted": "HSE06, DD-r²SCAN, HISS and r²SCAN"}, "the_hole's_capture_is": {"inverted": "HSE06, DD-r²SCAN, HISS and r²SCAN"}, "range_of_λ_among_the_hybrids_as_percent_of_its_mean": 7}, "atoms_in_HSE06": {"orbital_that_takes_the_carrier": "By Löwdin's projections at x = 0.5 and one k-point, which can make like atoms differ, it has 64% on Os1 (mostly d), 10% on O5 (mostly p) and 10% on O6 (mostly p), and 3% on the half of the atoms that is furthest from the defect.", "bonds_and_near_distances_that_change_most_Å_from_0_to_-1": ["O6–Os1 2.167 → 2.427", "O5–Os1 2.167 → 2.427", "Mg2–O5 2.060 → 1.902", "O6–Mg1 2.059 → 1.902", "Mg1–O7 2.083 → 2.019", "Mg2–O8 2.083 → 2.019"], "columns": "atom | place at x = 0, in Å from the defect's middle | move to x = 1, in Å | moments at x = 0 and 1, in μB | Bader charges likewise", "nearest_atoms": ["Os1 | 0.00 0.00 0.00 | 0.00 0.00 0.00 | 0.00 0.71 | 0.92 0.36", "O1 | 2.17 0.00 0.00 | 0.03 0.00 0.00 | 0.00 0.00 | -1.61 -1.64", "O2 | 0.00 0.00 -2.17 | 0.00 0.00 -0.02 | 0.00 0.00 | -1.61 -1.64", "O3 | 0.00 0.00 2.17 | 0.00 0.00 0.03 | 0.00 0.00 | -1.61 -1.64", "O4 | -2.17 0.00 0.00 | -0.03 0.00 0.00 | 0.00 0.00 | -1.61 -1.64", "O5 | 0.00 2.17 0.00 | 0.00 0.26 0.00 | 0.00 0.11 | -1.61 -1.68", "O6 | 0.00 -2.17 0.00 | 0.00 -0.26 0.00 | 0.00 0.11 | -1.61 -1.68", "Mg1 | 0.00 -4.23 0.00 | 0.00 -0.10 0.00 | 0.00 0.01 | 1.74 1.73", "Mg2 | 0.00 4.23 0.00 | 0.00 0.10 0.00 | 0.00 0.01 | 1.74 1.73", "O7 | 0.00 -6.31 0.00 | 0.00 -0.04 0.00 | 0.00 0.00 | -1.74 -1.74", "O8 | 0.00 6.31 0.00 | 0.00 0.04 0.00 | 0.00 0.00 | -1.74 -1.74"]}, "curves_in_HSE06": {"columns": "x | Q in u½Å | the cell's energy in eV above its own minimum, of Os_Mg(0) | of Os_Mg(-1). Brackets mark a point that the curve leaves out, as one charge's electrons are changing their state there or before it, and a dash one that wasn't obtained.", "points": ["-1.12 | -2.33 | 2.634 | (3.205)", "-0.85 | -1.77 | 1.428 | (2.008)", "-0.58 | -1.21 | 0.623 | (1.210)", "-0.30 | -0.63 | 0.157 | (0.744)", "0.00 | 0.00 | 0.000 | (0.573)", "0.25 | 0.52 | 0.099 | (0.598)", "0.50 | 1.04 | 0.382 | 0.349", "0.75 | 1.56 | 0.834 | 0.090", "1.00 | 2.09 | 1.444 | 0.000", "1.31 | 2.74 | 2.423 | 0.144", "1.64 | 3.41 | 3.692 | 0.603", "1.97 | 4.10 | 5.255 | 1.406", "2.31 | 4.81 | 7.178 | 2.610"]}, "host_crystal": {"primitive_cell_Å": ["2.1019 -2.1019 0.0000", "-2.1019 0.0000 -2.1019", "2.1019 2.1019 0.0000"], "supercell_matrix": [[1, 4, 5], [-1, -2, 3], [3, -2, -1]], "nearest_image_Å": 12.6, "means_over_directions_in_r²SCAN": {"optical_permittivity": 3.01, "static_permittivity": 9.8, "mean_longitudinal_optical_phonon_meV": 89}, "masses_of_one_band_and_valley_in_HSE06": {"electron": {"density_of_states": 0.36, "harmonic_mean": 0.36}, "hole": {"density_of_states": 2.3, "harmonic_mean": 0.86}}}, "run_times": ["HSE06 relaxation and search for lower electronic states in our DFT code, 3 runs (160 atoms): 20 to 31 s each on one H100.", "HSE06 in our DFT code: both charges' relaxations, the points of both curves, and the searches for lower electronic states (160 atoms): 205 s on one H100.", "HSE06 relaxation of the perfect supercell, and band edges in the primitive cell, in our DFT code (160 atoms): 14 s on one H200.", "HSE06 electron–phonon couplings with the band edges in our DFT code (160 atoms): 79 s on one H100.", "DD-r²SCAN in our DFT code: both charges' relaxations, the points of both curves, and the searches for lower electronic states (160 atoms): 352 s on one H100.", "DD-r²SCAN relaxation of the perfect supercell, and band edges in the primitive cell, in our DFT code (160 atoms): 20 s on one H200.", "HISS in our DFT code: both charges' relaxations, the points of both curves, and the searches for lower electronic states (160 atoms): 282 s on one H100.", "HISS relaxation of the perfect supercell, and band edges in the primitive cell, in our DFT code (160 atoms): 35 s on one H200.", "r²SCAN in our DFT code: both charges' relaxations, the points of both curves, and the searches for lower electronic states (160 atoms): 765 s on 32 vCPUs (AMD EPYC 9755).", "r²SCAN relaxation of the perfect supercell, and band edges in the primitive cell, in our DFT code (160 atoms): 13 s on 32 vCPUs (AMD EPYC)."]}